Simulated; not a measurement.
{"formula": "LiSnN", "space_group": "C2/m", "property": "orbital make-up of the electronic states", "method": {"name": "r²SCAN+rVV10, with Löwdin's projections of the states", "program": "our DFT code", "known_error": "In our tests on 61 crystals, our DFT code and VASP agreed within 0.05 eV on a centre and 1 point on a share nine times in ten, but another choice of orbitals often changes a share by 10 to 60% of itself, and typically moves a centre by 0.1 eV, or by 0.3 for an early metal's d and 0.7 for a metal's p."}, "notes": ["Our DFT code projects the states on free atoms' orbitals, made orthogonal by Löwdin's method, and our own script averages over energy, so counts and shares are approximate.", "A shell's centre is the mean energy of the middle 80% of its filled states, over all its element's atoms, and its marks are the means around their 10% and 90% points. Its count includes its share of the bonds, so a formally empty shell has one too.", "What a shell has below the lowest energy that is counted, as in the 2s bands of N, O and F, is left out, so its count can be short.", "Energies are from the Fermi level, and states are counted down to −12 eV, or −17 for Sn 5s. A shell may have gaps between its marks, so its centre is a mean and needn't be a level. Weight in a distant band can pull a mark far out, and the centre too.", "Densities of states are of both spins, and are converged to about 5%, except beside narrow peaks and in dips. Those at the Fermi level are averaged over about 0.1 eV, so beside a steep edge they take in its tail.", "The rest of the states lies in shells that aren't named, such as most elements' outer s, or in no orbital, as between the atoms. Most metals' empty p shells aren't projected on, so their neighbours' counts and shares take in part of that weight.", "These states are calculated without spin–orbit coupling, which would split Sn 5p."], "caution": "The crystal's structure or ground state is in some doubt; see the notes after the results.", "values": {"filled_shells": {"Sn 5s": {"electrons_per_atom": 1.4, "centre_eV": -6.3, "lower_mark_eV": -12.0, "upper_mark_eV": -1.2}, "Sn 5p": {"electrons_per_atom": 1.7, "centre_eV": -3.24, "lower_mark_eV": -6.1, "upper_mark_eV": -0.8}, "N 2p": {"electrons_per_atom": 4.4, "centre_eV": -3.17, "lower_mark_eV": -6.6, "upper_mark_eV": -1.2}}, "states_at_the_fermi_level_per_eV_per_atom": 0.034, "mean_states_per_eV_per_atom_in_ranges_from_the_fermi_level": {"−1.5 to 0 eV": 0.28, "−0.3 to 0 eV": 0.11, "0 to 0.3 eV": 0.012, "0 to 1.5 eV": 0.093}, "shares_at_the_fermi_level_percent": {"Sn 5s": 37, "Sn 5p": 33, "N 2p": 23, "the rest": 6}, "states_at_the_fermi_level_per_eV_per_atom_of_its_element": {"Sn 5s": 0.038, "Sn 5p": 0.034, "N 2p": 0.024}}, "structure": {"cell": {"a": 10.877, "b": 3.217, "c": 5.551, "beta": 115.27}, "sites": [["Li", "4i", 0.1659, 0, 0.3497], ["Sn", "4i", 0.3854, 0, 0.1875], ["N", "4i", 0.235, 0, 0.757]], "relaxed_in": "r²SCAN+rVV10", "starting_structure": "a calculated one from the Alexandria database"}, "ground_state": {"method": "r²SCAN+rVV10", "program": "our DFT code", "energy_above_hull_meV_per_atom": 49, "magnetic_order": "none"}, "notes_on_the_results": {"notes": ["Within 1.5 eV of the Fermi level the density of states, per eV and atom and averaged over about 0.1 eV, is highest (0.48) at the lower end of that range. Within 1.5 eV of the Fermi level it is lowest (0.012) at +0.20 eV.", "The remaining notes are on the crystal's structure and ground state.", "The ground state's bands, in r²SCAN+rVV10, touch or overlap only slightly, and that functional can close a real gap."]}, "run_times": {"this_property": ["Our DFT code, r²SCAN+rVV10 single point with density of states (6 atoms, 1,008 k-points, 5,733-point k-mesh for the density of states): 30 s on 16 vCPUs (Intel Xeon)."]}}